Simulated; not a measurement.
{"formula": "BaRe2O8·H2O", "space_group": "P-1", "property": "band gap under pressure", "method": {"name": "r²SCAN, from cells of slightly less and more volume with the shape and atoms relaxed, at 0 K", "program": "dft", "known_error": "In our tests of r²SCAN on nine mostly stiff crystals without moments, the gap's dE/d ln V was on average 1.0 eV from the measured one and its dE/dP 7 meV per GPa, though a soft crystal's error per GPa can be many times that."}, "notes": ["The slopes leave out spin–orbit coupling, which can change them.", "The remaining notes are on the crystal's structure and ground state.", "The gap in r²SCAN is typically 20 to 30% too narrow, by our tests."], "caution": "Some of these results are doubtful; see the notes after them.", "structure": {"cell": {"a": 7.324, "b": 7.461, "c": 15.476, "alpha": 90.22, "beta": 95.51, "gamma": 91.1}, "sites": [["Ba", "2i", 0.2234, 0.3026, 0.3633], ["Ba", "2i", 0.2273, 0.6716, 0.8625], ["Re", "2i", 0.2322, 0.7925, 0.4945], ["Re", "2i", 0.2372, 0.1924, 0.9863], ["Re", "2i", 0.273, 0.6329, 0.1457], ["Re", "2i", 0.3179, 0.3465, 0.6499], ["O", "2i", 0.0116, 0.915, 0.7549], ["O", "2i", 0.0795, 0.861, 0.5659], ["O", "2i", 0.0802, 0.162, 0.0617], ["O", "2i", 0.1255, 0.6296, 0.4269], ["O", "2i", 0.1413, 0.3212, 0.9014], ["O", "2i", 0.1518, 0.4743, 0.201], ["O", "2i", 0.1973, 0.5161, 0.6948], ["O", "2i", 0.2059, 0.6144, 0.0364], ["O", "2i", 0.248, 0.3231, 0.5413], ["O", "2i", 0.2392, 0.8498, 0.1803], ["O", "2i", 0.2796, 0.1427, 0.6994], ["O", "2i", 0.2986, -0.0107, 0.9453], ["O", "2i", 0.3013, 0.9706, 0.4335], ["O", "2i", 0.42, 0.7036, 0.5547], ["O", "2i", 0.4309, 0.2966, 0.0373], ["O", "2i", 0.4492, 0.6058, 0.3396], ["O", "2i", 0.4954, 0.4085, 0.8389], ["O", "2i", 0.4842, 0.1434, 0.2437], ["H", "2i", 0.0589, 0.0067, 0.2108], ["H", "2i", 0.0909, 0.9967, 0.7255], ["H", "2i", 0.4043, 0.0629, 0.207], ["H", "2i", 0.4375, 0.9409, 0.723]], "relaxed_in": "r²SCAN", "starting_structure": "a measured one from the Crystallography Open Database"}, "values": {"gap_slope_with_pressure_meV_per_GPa": -73.9, "gap_slope_with_log_volume_eV": 1.81, "least_direct_gap_slope_with_log_volume_eV": null, "hydrostatic_bulk_modulus_GPa": 24.5}, "ground_state": {"method": "r²SCAN", "program": "dft", "energy_above_hull_meV_per_atom": 0, "band_gap_eV": 4.53, "band_gap_with_spin_orbit_eV": 4.5, "magnetic_order": "none"}, "notes_on_the_results": {"notes": ["With 2% less and more volume (steps of 0.02 in ln V), and the shape and atoms relaxed, the pressure changes by +0.51 and −0.47 GPa, which is a bulk modulus of 24.5 GPa. Each 1% of volume changes a by 0.45%, b by 0.29% and c by 0.25%, and the angles too.", "The r²SCAN gap changes by −39 meV when squeezed and by +34 meV when stretched, so dE/d ln V is 1.81 eV and dE/dP is −73.9 meV per GPa.", "The least direct gap changes by −42 meV when squeezed and by +28 meV when stretched. Those make no single slope. The squeezed side alone gives a dE/d ln V of 2.09 eV and the stretched side 1.42, and neither counts as a result.", "Its elastic constants didn't settle whether the structure is mechanically stable, and these results are for it with its symmetry kept."]}, "run_times": {"this_property": ["r²SCAN relaxation in a fixed cell, 11 runs (56 atoms, 50 k-points): from 72 s (4 steps) to 2.6 min (8 steps) on 16 vCPUs (Intel Xeon), summing to 19 min.", "r²SCAN single point with band energies, 3 runs (56 atoms, bands at 31 k-points): from 17 s to 21 s (both of those: 12 k-points) on 16 vCPUs, summing to 56 s.", "Together these used 5.4 vCPU-hours."]}}